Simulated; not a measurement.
{"formula": "Eu2AuGe3", "space_group": "Fmmm", "property": "surface energy and work function", "of": {"face": "(0 1 0)", "terminations": ["AuGe3, with 2 Eu at 2.22 Å beneath it as cut", "2 Eu, with AuGe3 at 2.22 Å beneath it as cut"]}, "method": {"name": "r²SCAN on a slab", "program": "dft", "known_error": "In our r²SCAN tests on four faces of Fe and Ni, work functions were 0.25 to 1.0 eV too low, and Fe's mean surface energy matched measurement; other magnets' are untested."}, "notes": ["The slab was started in the crystal's magnetic order, and no other was tried at the face.", "The surface stress is rough: in our test on one face of a metal, it went from 0.8 to 1.9 N/m with the mesh and the thickness.", "The moments are sizes, for each element's outermost atoms, however deep those lie. Each is within a sphere whose radius is about 0.4 of its atom's shortest bond, so a change in that bond at the face changes the value by that alone.", "The cut breaks 28.2 Eu–Ge (3.28 to 3.35 Å) and 9.4 Eu–Au (3.33 to 3.34 Å) bonds per nm², for the two new faces together.", "The slab's two sides differ, so its energy and stress are their means, and any pair of numbers is in the order of the terminations.", "The slab is bare and stoichiometric. A learned potential (PET-OMat) chose its cut and starting positions, from which r²SCAN relaxed it, with its middle held. A reconstruction may have been missed, and no other thickness was tried.", "The values leave out spin–orbit coupling.", "The remaining notes are on the crystal's structure and ground state.", "r²SCAN puts Eu's filled 4f levels too high, which narrows the gap of a compound of divalent Eu or closes it, and its volume can be 5% too small.", "r²SCAN can choose the wrong magnetic order in a metal."], "caution": "The crystal's structure or ground state is in some doubt; see the notes after the results.", "values": {"mean_surface_energy_J_per_m2": 1.15, "work_function_eV": [4.86, 2.96], "mean_tensile_surface_stress_averaged_over_directions_N_per_m": 0.2, "outer_atoms_move_out_from_slab_middle_A": [{"Ge": -0.03, "Au": -0.15}, {"Eu": -0.06}], "moment_within_spheres_of_topmost_atoms_μB": [{"Eu": 6.8}, {"Eu": 6.99}], "their_moment_within_spheres_in_the_crystal_μB": [{"Eu": 6.83}, {"Eu": 6.83}]}, "structure": {"cell": {"a": 8.589, "b": 8.865, "c": 14.85}, "sites": [["Eu", "8f", 0.25, 0.25, 0.25], ["Eu", "8h", 0, 0.2466, 0], ["Au", "8i", 0, 0, 0.3335], ["Ge", "8i", 0, 0, 0.1648], ["Ge", "16n", 0.2483, 0, 0.0824]], "relaxed_in": "r²SCAN", "starting_structure": "a measured one from the Crystallography Open Database", "slab": {"atoms": 36, "thickness_A": 13.3, "surface_cell": {"a": 8.58, "b": 8.58, "gamma": 119.9}}}, "ground_state": {"method": "r²SCAN", "program": "dft", "energy_above_hull_meV_per_atom": 0, "magnetic_order": "ferromagnetic", "kind_of_order_is_decided_in_this_method": false}, "notes_on_the_results": {"notes": ["Another cut of this face gives 1.1 J/m².", "The remaining notes are on the crystal's structure and ground state.", "The magnetic order is undecided, since the lowest states are too close to rank with confidence.", "Spin–orbit coupling takes the ground state's density of states at the Fermi level from 0.43 to 0.91 per eV per atom. So large a change may come from a sharp peak, and is then unreliable."]}, "run_times": {"this_property": ["The learned potential PET-OMat, first guess at the structure, which DFT may not use (12 atoms): 11 s on 4 vCPUs (AMD EPYC).", "The learned potential PET-OMat, screening and relaxations of candidate slabs, 3 runs (at most 96 atoms): from 70 s (1 face) to 7.1 min (13 faces) on 16 vCPUs, summing to 10 min.", "r²SCAN relaxation in a fixed cell, 6 runs (spin-polarised, cell with vacuum): from 2.6 min (24 atoms, 36 k-points, 5 steps) to 5.9 min (36 atoms, 25 k-points, 6 steps) on 16 vCPUs (Intel Xeon), summing to 23 min.", "r²SCAN single point, 10 runs (spin-polarised): from 30 s (12 atoms, 9×9×9 k-mesh) to 6.7 min (36 atoms, 49 k-points, cell with vacuum) on 16 vCPUs, summing to 36 min.", "Together these used 18 vCPU-hours.", "These runs were for 6 cuts of its faces together."]}}